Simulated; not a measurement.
{"material": "amorphous Sb₂₄As₅Te₄₅.₄S₂₅.₆", "family": "chalcogenide glasses", "design": {"Ge": 0, "As": 5, "Sb": 24, "Si": 0, "Ga": 0, "chalcogens": {"Te": 64, "S": 36}}, "nominal_atomic_percent": {"Sb": 24, "As": 5, "Te": 45.44, "S": 25.56}, "method": "One small cell of this glass, which a learned potential quenched from the melt. r²SCAN-D3 in the DFT code relaxed the atoms without spin, in a cell whose volume the potential had set, and HSE06 was run on the result. A gap lies between a cell's highest filled and lowest empty levels at Γ. The gap without tail states leaves about four orbitals per hundred atoms out of each band. The formation energy is from the elements' crystals, with no correction. The quench is many orders of magnitude faster than any real melt's, and the glass has no hydrogen or pores, so a deposited film may be denser or lighter. This composition may crystallise or unmix when it is really melted. In tests r²SCAN-D3 lowered the potential's resting cells by 20 to 75 meV/atom, so the potential's structures are approximate. No glass with Sb and without Ge was compared with measurements. In such selenides this potential has given Sb four Se at 2.72 Å, where measured Ge–Ga–Sb–Se glasses have three at 2.58 Å, so this network may be its artefact.", "check_against_measurements": "None of these values has been checked against measurements.", "atoms_in_the_cell": {"As": 4, "S": 21, "Sb": 20, "Te": 38}, "shows_crystalline_order": false, "formation_energy_ev_per_atom": -0.037, "r2scan_gap_ev": 0.403, "r2scan_gap_without_tail_states_ev": 0.996, "hse06_gap_ev": 0.579, "hse06_gap_without_tail_states_ev": 1.317, "relaxation": {"converged": true, "steps": 36, "energy_change_ev": -3.363, "largest_force_left_ev_per_angstrom": 0.035}, "structure_from_the_learned_potential": {"cubic_cell_side_angstrom": 13.821, "positions_angstrom": {"As": [[11.655, 7.969, 3.367], [8.11, 6.839, 6.979], [12.992, 10.092, 2.92], [3.66, 2.728, 11.564]], "S": [[9.731, 7.872, 10.174], [12.793, 0.964, 1.162], [13.231, 6.703, 4.384], [4.03, 10.066, 4.494], [11.339, 3.902, 2.891], [6.077, 7.862, 9.702], [12.406, 11.264, 4.774], [7.43, 9.09, 4.598], [3.629, 13.638, 5.714], [11.483, 11.046, 1.56], [3.502, 8.903, 11.668], [1.688, 12.078, 2.048], [3.273, 13.626, 13.187], [5.367, 6.862, 0.167], [2.827, 2.972, 6.848], [8.34, 5.405, 1.693], [9.072, 12.728, 4.741], [8.959, 8.07, 13.28], [0.596, 2.245, 4.01], [10.208, 7.223, 6.287], [0.287, 0.465, 7.13]], "Sb": [[2.393, 0.594, 1.511], [9.544, 5.663, 13.393], [8.74, 13.464, 7.079], [1.327, 13.087, 5.143], [5.934, 9.116, 11.847], [10.705, 0.342, 13.784], [0.393, 2.919, 6.407], [6.228, 11.199, 4.589], [11.468, 7.638, 8.453], [4.664, 8.618, 2.578], [2.908, 0.778, 8.032], [12.043, 1.599, 3.464], [13.735, 11.65, 9.393], [5.629, 3.738, 7.913], [13.493, 5.008, 2.495], [6.144, 4.538, 0.691], [8.049, 8.958, 8.736], [10.006, 10.466, 5.195], [2.525, 11.283, 13.694], [3.039, 6.827, 13.024]], "Te": [[4.049, 5.051, 10.384], [8.226, 11.245, 1.347], [10.71, 1.959, 6.554], [12.483, 10.222, 13.147], [8.329, 4.669, 8.574], [1.396, 1.881, 10.532], [3.194, 4.873, 3.398], [8.789, 3.355, 5.129], [2.234, 6.494, 5.66], [0.85, 5.003, 9.409], [13.735, 9.058, 10.605], [13.331, 12.673, 12.138], [12.331, 7.13, 0.91], [2.765, 11.902, 9.91], [7.313, 4.596, 11.915], [5.578, 1.238, 9.359], [2.027, 8.269, 1.547], [8.695, 1.335, 10.318], [0.967, 10.484, 6.482], [13.561, 3.466, 13.239], [6.601, 1.831, 5.743], [5.302, 10.901, 0.914], [5.77, 5.579, 4.146], [10.504, 11.236, 7.926], [2.938, 3.686, 0.218], [1.288, 7.664, 8.322], [3.473, 10.178, 7.834], [13.639, 6.026, 12.073], [8.372, 8.535, 1.835], [6.303, 11.628, 7.424], [8.787, 1.7, 1.651], [4.96, 0.572, 2.825], [4.891, 6.792, 6.55], [6.423, 0.905, 0.471], [11.014, 2.443, 11.894], [6.013, 11.924, 10.886], [8.731, 12.525, 11.214], [11.779, 4.841, 8.944]]}}, "structure_relaxed_by_dft": {"cubic_cell_side_angstrom": 13.821, "positions_angstrom": {"As": [[11.239, 8.317, 3.25], [7.782, 6.663, 6.74], [12.618, 10.368, 2.638], [3.369, 2.842, 11.312]], "S": [[9.358, 7.945, 9.773], [12.918, 1.308, 1.405], [13.047, 7.522, 4.478], [3.934, 9.892, 4.795], [11.497, 4.272, 3.607], [5.549, 8.142, 9.171], [12.199, 11.691, 4.375], [7.425, 9.39, 4.989], [3.568, 13.465, 5.004], [11.216, 11.55, 1.247], [3.515, 8.67, 11.983], [1.85, 11.824, 1.831], [3.196, 13.611, 13.042], [5.7, 7.006, 0.402], [3.135, 2.642, 6.739], [8.981, 5.427, 0.941], [8.748, 12.807, 4.962], [9.085, 8.557, 12.886], [0.729, 2.389, 4.222], [9.887, 6.928, 6.136], [0.52, 0.306, 7.066]], "Sb": [[2.454, 0.409, 1.454], [9.783, 6.093, 12.492], [8.712, 13.404, 7.438], [1.213, 13.175, 4.852], [5.937, 8.602, 11.566], [10.96, 0.698, 0.013], [0.701, 2.797, 6.718], [6.001, 11.381, 4.947], [11.23, 7.794, 8.188], [5.011, 8.409, 3.083], [3.223, 0.425, 8.295], [12.146, 1.927, 3.736], [13.661, 11.63, 9.076], [5.205, 3.844, 7.968], [13.51, 5.611, 2.977], [6.654, 4.671, 0.487], [7.674, 8.917, 8.181], [9.887, 10.635, 5.073], [1.961, 11.438, 13.231], [3.342, 6.684, 13.489]], "Te": [[3.77, 5.178, 10.205], [8.275, 11.357, 1.536], [10.805, 1.786, 7.168], [11.86, 10.554, 12.843], [8.123, 4.686, 8.53], [1.314, 1.681, 10.073], [4.214, 3.26, 3.387], [9.003, 3.144, 5.582], [1.967, 6.209, 5.916], [0.531, 5.205, 9.586], [13.283, 9.172, 10.397], [13.439, 12.776, 12.179], [12.108, 7.117, 1.021], [2.639, 11.672, 9.873], [7.395, 5.045, 11.262], [5.301, 1.467, 10.098], [2.399, 7.982, 2.029], [9.049, 0.395, 10.438], [0.772, 10.605, 6.377], [13.699, 3.862, 13.454], [6.762, 1.614, 6.249], [5.454, 11.029, 1.579], [6.614, 4.625, 3.351], [10.532, 11.056, 7.828], [3.375, 3.447, 0.765], [1.155, 7.589, 8.231], [3.327, 10.194, 7.526], [0.098, 6.351, 12.248], [8.608, 8.603, 1.452], [6.05, 11.96, 7.799], [8.974, 1.505, 1.917], [5.148, 0.297, 2.676], [4.702, 6.133, 6.077], [6.678, 1.104, 0.403], [11.352, 2.983, 12.124], [5.885, 11.494, 11.589], [8.629, 11.683, 11.272], [11.564, 5.075, 9.073]]}}, "run_times": ["a learned potential's quench at 0.5 K/ps in LAMMPS, 4 melts to a run, 4 runs (399 to 401 atoms): 6,592 to 6,967 s each on 4 vCPUs (AMD EPYC).", "a learned potential's quench of 6 small cells in LAMMPS (82 atoms): 261 s on 4 vCPUs (AMD EPYC).", "r²SCAN-D3 relaxation, 6 runs (77 to 83 atoms): 145 to 732 s each on 16 vCPUs (AMD EPYC).", "r²SCAN-D3 single point, 6 runs (77 to 83 atoms): 9 to 30 s each on 16 vCPUs (AMD EPYC, Intel Xeon).", "HSE06 single point, 6 runs (77 to 83 atoms): 23 to 60 s each on 16 vCPUs (AMD EPYC, Intel Xeon)."]}